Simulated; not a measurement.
{"defect": "interstitial O", "place": "2.9 Å into the amorphous Al₂O₃ from interface 2, amorphous In₃GaZn₂O₈ over amorphous Al₂O₃", "stack": "amorphous Al₂O₃ on amorphous In₃GaZn₂O₈", "series": ["interstitial O in a stack of amorphous Al₂O₃ on amorphous In₃GaZn₂O₈, by its depth at interface 2, amorphous In₃GaZn₂O₈ over amorphous Al₂O₃"], "model": "The clean cell has 270 atoms and is 11.0 × 11.0 Å in the plane. It repeats 15 Å of amorphous In₃GaZn₂O₈ and 12 Å of amorphous Al₂O₃, with no vacuum. The periodic stack has 15 Å of amorphous In₃GaZn₂O₈ and 12 Å of amorphous Al₂O₃, with two abrupt interfaces and no hydrogen. Both glasses were melted and quenched together, with walls to keep their cations from mixing, on the learned potential NEP89, and then annealed on the learned potential PET-MAD, while a restraint kept the layers from polarising along the normal. This one was chosen from 8 that r²SCAN relaxed, by their energies, gaps, built-in fields and odd coordinations. It was quenched as InGaZnO₄, and In then replaced half of the Ga, evenly in depth and on the sites with more neighbours. r²SCAN aged it by keeping whichever of 882 local disturbances lowered it, and relaxed its atoms and its period at a fixed area. The glass rearranged on that replacement, with atoms moving by up to 2.1 Å, so a site may have other neighbours than in the InGaZnO₄ stack. It is one model of many possible local structures.", "method": "Plane-wave PAW DFT in our DFT code, with waves that fade out about a cutoff of 510 eV and end at 561, the one k-point (¼, ¼, ¼) and 0.01 eV of Gaussian smearing. The meta-GGA r²SCAN and the screened hybrid HSE06 each relaxed all the atoms, at a fixed lattice. The learned potential PET-MAD, which knows no charge, relaxed 76 starts near this site and proposed 32 forms. Rough neutral single points, and then the relaxed states' orbitals, suggested which charges could be stable with the Fermi level between about -0.5 and 3.9 eV on HSE06's scale below. No charge past ±4 was tried, nor past ±2 in a cell that differs from the clean one only by an O atom or an added H. r²SCAN relaxed the likeliest forms, and some that were built by rule, with the charge +2, +1, 0, −1 or −2. In each charge that it held, it also relaxed any new form among the lowest two that another learned potential found from those forms and 32 or more distortions. That search had two rounds, whose starts and forms are counted together, repeats included. The second had more and other distortions, and handed up to twice as many forms to r²SCAN. HSE06 relaxed the lowest of them and further starts, with the charge +2, +1, 0, −1 or −2. Each charge's lowest state was then solved again, in every functional, with a free spin and a search for lower electronic states. A charge counts only if it stays at the defect. Its periodic images are removed by this study's own solution of Komsa and Pasquarello's model, with a Gaussian charge and a fitted dipole between layers of calculated permittivity, lined up at the far atoms. As a check, HSE06 relaxed each state again in a cell of twice the area, without that search. A layer's band edges are calculated apart, in the same functional on a k-mesh, and lined up by the potential at its inner atoms. They are the bulk material's, and lack a thin layer's confinement, though a monolayer's are those of the lone sheet. A crystal's have r²SCAN's shift from spin–orbit coupling, which nothing else has, and a glass's lie in the tails of its bands. No energy has vibrations or temperature.", "known_errors": "Against 10 measured levels of dangling bonds at Si and SiC under SiO₂, HSE06 was 0.58 eV off on average (28% of the gap). That failed our check, as it did no better between like cases than predicting no change. On Si its +1/0 levels were on average 0.31 eV too low (28%), and its 0/−1 levels 0.13 eV too high (12%). On SiC those of a C adatom over a second-layer C, which may not be the measured centre, were 2.01 eV too high (62%). Against 46 measured levels of main-group defects in bulk crystals, placed in the middle of such stacks' channels, HSE06 gave a value for 43, and was 0.13 eV off on average (7% of the gap). That missed our marks, but beat predicting no change between like cases. Against 24 measured levels of transition metals placed likewise, HSE06 was 0.18 eV off on average (13% of the gap). That passed our check. Against 9 measured levels in insulators, which are less surely assigned, HSE06 gave a value for 7, and was 0.54 eV off on average (8% of the insulator's calculated gap), mostly too low. That missed our marks, but beat predicting no change between like cases. Against 36 measured valence offsets at insulators, HSE06 was 0.73 eV off on average (36% of their size), mostly too low. That missed our marks, but beat predicting no change between like cases. HSE06's isotropic hyperfine couplings were a median of 22% from 9 measured ones. That missed our marks, but beat predicting no change between like cases. A 4×4 k-mesh moved r²SCAN's formation energies of seven defects by up to 0.03 eV (about 1%) in a stack on Si that is 12 Å wide, and a Si vacancy's by 0.18 eV (about 5%) in one of 11 Å. The search for forms had one round unless the method says two, and it can miss a lower one, above all in a glass. After one round, a harder search put some charge over 0.1 eV lower in r²SCAN in 18 of 70 random defects, by 0.55 eV on average (19% of those formation energies) and up to 1.3. After two, a third round did so in 8 of 50 others, by 0.47 eV on average (23% of those formation energies) and up to 1.0. A state with fewer than two unpaired electrons had our DFT code's light search for lower electronic states, and its standard one lowered none of 180 such states. In 139 defects, VASP's r²SCAN levels on the same structures differed by 0.02 eV on average (0.8% of the first layer's HSE06 gap).", "notes": ["In HSE06 these atoms have left their sites in the clean stack, by up to 1.6 Å: in charge +2, O123; in charge −2, O94. The energies and levels of such a charge include that rearrangement.", "In charge −1 the atoms ended in different forms in HSE06 and r²SCAN, so part of their difference is one of structure.", "In HSE06's charge +1, 0 and −2 the added atom has displaced one of the stack's own, which leaves O209 or O94 as the interstitial. ", "In HSE06's charge +2 the added atom has pushed one of the stack's own over 2 Å away. The place given is the added atom's, and the trap may lie several Å from it.", "In a cell of twice the area, charge −2 relaxed to other bonds, which is part of its change there.", "The defect may have further levels in its own layer's wider gap, since a charge whose orbital lies in the bands of amorphous In₃GaZn₂O₈ can't be kept on it here.", "A level within about 1 eV of an edge of amorphous Al₂O₃ may be that of a carrier which the glass traps by itself, beside the defect.", "In charge +2 it lies 0.8 Å into the amorphous Al₂O₃ from interface 2, amorphous In₃GaZn₂O₈ over amorphous Al₂O₃.", "In charge −1 it lies 0.8 Å into the amorphous Al₂O₃ from interface 2, amorphous In₃GaZn₂O₈ over amorphous Al₂O₃.", "In charge −2 it lies 1.2 Å into the amorphous In₃GaZn₂O₈ from interface 2, amorphous In₃GaZn₂O₈ over amorphous Al₂O₃."], "conventions": "Edges, levels and orbitals count from each functional's own valence edge of amorphous In₃GaZn₂O₈, where that layer comes nearest to the defect. A formation energy has the Fermi level there, and exchanges atoms with O₂ molecules. Atoms keep their numbers in the clean stack. The near atoms' places count from the defect's centre, with z across the layers. Each is at its periodic image nearest that, so a bond may cross the cell's edge. An IAO charge is an atom's charge in our DFT code's intrinsic atomic orbitals. A distortion includes any shift of whole layers against each other, which so small a cell can exaggerate.", "band_edges_eV": {"HSE06": {"amorphous In₃GaZn₂O₈": {"valence": 0.0, "conduction": 2.26}, "amorphous Al₂O₃": {"valence": -0.47, "conduction": 4.97}}, "HISS": {"amorphous In₃GaZn₂O₈": {"valence": 0.0, "conduction": 3.19}, "amorphous Al₂O₃": {"valence": -0.57, "conduction": 5.94}}, "TASK": {"amorphous In₃GaZn₂O₈": {"valence": 0.0, "conduction": 2.07}, "amorphous Al₂O₃": {"valence": -0.6, "conduction": 5.52}}, "r²SCAN": {"amorphous In₃GaZn₂O₈": {"valence": 0.0}, "amorphous Al₂O₃": {"valence": -0.47, "conduction": 3.9}}}, "lowest held charges as the Fermi level rises through the gap of amorphous In₃GaZn₂O₈": {"HSE06": ["+2", "+1", "0", "−2"], "HISS": ["+2", "+1", "0", "−2"], "TASK": ["0", "−2"], "r²SCAN": ["0", "−2"]}, "charge_transition_levels": [{"charges": "+2/+1", "eV": {"HSE06": 0.69, "HISS": 1.07}, "against amorphous In₃GaZn₂O₈": {"in the gap": ["HSE06", "HISS"], "under the valence edge": ["TASK"]}, "in_HSE06": {"both_charges_can_be_the_lowest": true, "mass_weighted_distortion_angstrom_root_u": 9.7, "note": "The two charges differ in their bonds, so the distortion and any relaxation energy include that rebonding, which may have a barrier.", "note_on_the_distortion": "Its largest move is O93's, about 5 Å from the defect, and may be a rearrangement of the stack's own. The atoms within 5 Å of the defect give 5.8 Å√u.", "from the edges of amorphous In₃GaZn₂O₈, eV": {"over_valence": 0.69, "under_conduction": 1.58}, "from the edges of amorphous Al₂O₃, eV": {"over_valence": 1.16, "under_conduction": 4.28}, "eV in a cell of twice the area": 0.59}}, {"charges": "+1/0", "eV": {"HSE06": 0.92, "HISS": 1.39}, "against amorphous In₃GaZn₂O₈": {"in the gap": ["HSE06", "HISS"], "under the valence edge": ["TASK"]}, "in_HSE06": {"both_charges_can_be_the_lowest": true, "mass_weighted_distortion_angstrom_root_u": 6.6, "note": "The two charges differ in their bonds, so the distortion and any relaxation energy include that rebonding, which may have a barrier.", "from the edges of amorphous In₃GaZn₂O₈, eV": {"over_valence": 0.92}, "from the edges of amorphous Al₂O₃, eV": {"over_valence": 1.39, "under_conduction": 4.05}, "at the fixed atoms of charge +1": {"vertical_level_eV": 2.84, "relaxation_energy_eV": 1.93}}}, {"charges": "0/−1", "eV": {"r²SCAN": 0.93}, "against amorphous In₃GaZn₂O₈": {"in the gap": ["HSE06", "HISS", "TASK", "r²SCAN"]}, "in_HSE06": {"both_charges_can_be_the_lowest": false, "mass_weighted_distortion_angstrom_root_u": 12.8, "note": "The two charges differ in their bonds, so the distortion and any relaxation energy include that rebonding, which may have a barrier.", "from the edges of amorphous In₃GaZn₂O₈, eV": {"under_conduction": 0.21}, "from the edges of amorphous Al₂O₃, eV": {"over_valence": 2.52, "under_conduction": 2.91}, "eV in a cell of twice the area": 2.06}}, {"charges": "0/−2", "eV": {"HSE06": 1.46, "HISS": 1.89, "TASK": 0.49, "r²SCAN": 0.55}, "against amorphous In₃GaZn₂O₈": {"in the gap": ["HSE06", "HISS", "TASK", "r²SCAN"]}, "in_HSE06": {"both_charges_can_be_the_lowest": true, "mass_weighted_distortion_angstrom_root_u": 23.9, "note": "The two charges differ in their bonds, so the distortion and any relaxation energy include that rebonding, which may have a barrier.", "from the edges of amorphous In₃GaZn₂O₈, eV": {"over_valence": 1.46, "under_conduction": 0.8}, "from the edges of amorphous Al₂O₃, eV": {"over_valence": 1.93, "under_conduction": 3.5}, "eV in a cell of twice the area": 1.53}}, {"charges": "−1/−2", "against amorphous In₃GaZn₂O₈": {"in the gap": ["HSE06", "HISS", "TASK", "r²SCAN"]}, "in_HSE06": {"both_charges_can_be_the_lowest": false, "mass_weighted_distortion_angstrom_root_u": 21.5, "note": "The two charges differ in their bonds, so the distortion and any relaxation energy include that rebonding, which may have a barrier.", "from the edges of amorphous In₃GaZn₂O₈, eV": {"under_conduction": 1.39}, "from the edges of amorphous Al₂O₃, eV": {"over_valence": 1.34, "under_conduction": 4.09}}}], "U = E(q+1) + E(q−1) − 2E(q), in eV, by q": {"+1": {"HSE06": 0.23, "HISS": 0.32}}, "charge_states": [{"charge": "+2", "formation_energy_eV": {"HSE06": -0.45, "HISS": -1.38}, "in_HSE06": {"net_spin_moment_mu_B": 0, "atoms": [{"atom": "O271", "bonds_angstrom": {"Al166": 1.74, "Al148": 1.842, "In32": 2.128}, "bond_angles_degrees": [105.0, 107.3, 146.2], "iao_charge": -0.88}, {"atom": "In26", "bonds_angstrom": {"O80": 2.059, "O93": 2.063, "O76": 2.198, "O87": 2.268, "O198": 2.279}, "iao_charge": 1.21}, {"atom": "O69", "bonds_angstrom": {"O123": 1.429, "Al170": 1.955, "In27": 2.352}, "bond_angles_degrees": [103.4, 110.0, 134.1], "iao_charge": -0.42, "iao_charge_in_the_clean_stack": -0.86}, {"atom": "In32", "bonds_angstrom": {"O256": 2.104, "O271": 2.128, "O135": 2.151, "O80": 2.152, "O109": 2.283, "O257": 2.321}, "iao_charge": 1.23, "iao_charge_in_the_clean_stack": 1.23}, {"atom": "O209", "bonds_angstrom": {"O123": 1.41, "Al175": 1.922}, "bond_angles_degrees": [114.7], "iao_charge": -0.42, "iao_charge_in_the_clean_stack": -0.88}, {"atom": "Zn48", "bonds_angstrom": {"O121": 1.901, "O247": 1.967, "O76": 2.003, "O67": 2.157}, "bond_angles_degrees": [81.5, 89.8, 106.4, 113.5, 118.8, 126.8], "iao_charge": 1.52, "iao_charge_in_the_clean_stack": 1.52}, {"atom": "O93", "bonds_angstrom": {"Al170": 1.83, "In26": 2.063, "In9": 2.153}, "bond_angles_degrees": [95.6, 115.8, 144.6], "iao_charge": -0.86, "iao_charge_in_the_clean_stack": -0.98}, {"atom": "O89", "bonds_angstrom": {"Al160": 1.777, "Ga5": 1.909, "In9": 2.213}, "bond_angles_degrees": [95.6, 123.2, 131.6]}], "new_bonds_angstrom": {"In32–O271": 2.13, "Zn48–O67": 2.16, "O69–O123": 1.43, "O73–Al151": 1.92, "O93–Al170": 1.83, "O123–O209": 1.41, "O134–Al171": 2.06, "Al148–O271": 1.84, "Al162–O223": 1.91, "Al165–O269": 2.18, "Al166–O271": 1.74, "Al175–O209": 1.92}, "broken_bonds_angstrom": {"In26–O69": 2.72, "In32–O209": 3.94, "Zn48–O93": 3.25, "O123–Al142": 3.3, "O123–Al162": 2.5, "O123–Al175": 2.82, "O134–Al179": 2.44, "Al148–O209": 3.8, "Al151–O233": 2.81, "Al166–O209": 2.46, "Al176–O223": 2.98}, "largest_move_of_a_host_atom_angstrom": {"within 5 Å": 2.8, "beyond": 0.99}, "included_correction_for_periodic_images_eV": 0.16, "near_atoms_angstrom": {"O271": [0.03, 0.1, 0.06], "Al166": [1.33, -0.22, -1.05], "Al148": [-1.77, 0.46, 0.25], "In32": [0.67, -0.54, 1.98], "O80": [-1.47, -0.3, 1.96], "O197": [-2.01, 0.94, -1.51], "O123": [-1.2, -2.18, -1.05], "O139": [0.66, 0.13, -2.64], "O209": [0.14, -2.34, -1.48], "O208": [2.57, 1.06, -0.61], "O135": [2.59, 1.1], "O109": [0.46, 1.64, 2.62], "Al142": [-1.05, 0.49, -2.99], "O69": [-1.45, -3.0, 0.09], "O94": [-2.43, 2.09, 1.06], "O73": [2.51, -1.34, -1.85], "Zn49": [-1.46, 1.75, 2.79], "O120": [-0.46, 0.19], "O257": [1.07, -2.82, 2.2], "In26": [-2.68, -1.94, 2.27], "Al175": [0.35, -2.52, -3.38], "O256": [1.24, -0.78, 3.99], "Ga5": [2.93, -2.71, 1.77], "In27": [-0.12, -4.39, 1.43], "Al160": [3.93, -2.24, -1.28], "O89": [3.84, -3.24], "Al170": [-3.06, -4.07, -0.21], "O198": [-1.67, -3.88, 2.91], "O87": [-2.16, -1.47, 4.43], "O93": [-3.88, -3.19, 1.16], "O76": [-4.26, -0.65, 3.1], "O121": [3.81, -2.27, 3.4], "Zn48": [-5.35, -2.15, 3.87], "In9": [5.38, -4.46], "O247": [-4.28, -3.51, 4.79], "O67": [-5.25, -0.89, 5.62]}}, "change of HSE06's formation energy in a cell of twice the area, eV": 0.12}, {"charge": "+1", "formation_energy_eV": {"HSE06": 0.24, "HISS": -0.31}, "in_HSE06": {"atoms": [{"atom": "O271", "bonds_angstrom": {"Al166": 1.73, "Al148": 1.855, "In32": 2.135}, "bond_angles_degrees": [103.3, 110.1, 146.4], "iao_charge": -0.88}, {"atom": "O123", "bonds_angstrom": {"O209": 1.302, "Al162": 1.984}, "bond_angles_degrees": [117.4], "iao_charge": -0.13, "iao_charge_in_the_clean_stack": -0.89}, {"atom": "O209", "bonds_angstrom": {"O123": 1.302, "Al175": 1.912}, "bond_angles_degrees": [115.8], "iao_charge": -0.24, "iao_charge_in_the_clean_stack": -0.88}, {"atom": "In32", "bonds_angstrom": {"O256": 2.092, "O271": 2.135, "O80": 2.148, "O135": 2.163, "O109": 2.289, "O257": 2.304}, "iao_charge": 1.23, "iao_charge_in_the_clean_stack": 1.23}, {"atom": "Al142", "bonds_angstrom": {"O111": 1.788, "O139": 1.793, "O197": 1.821, "O207": 1.83}, "bond_angles_degrees": [88.2, 96.8, 108.7, 113.5, 123.0, 126.9], "iao_charge": 1.36, "iao_charge_in_the_clean_stack": 1.33}, {"atom": "Al175", "bonds_angstrom": {"O223": 1.722, "O125": 1.728, "O255": 1.739, "O209": 1.912}, "bond_angles_degrees": [93.4, 95.8, 111.4, 114.9, 117.2, 120.2], "iao_charge": 1.34, "iao_charge_in_the_clean_stack": 1.34}, {"atom": "O134", "bonds_angstrom": {"Al149": 1.781, "Al182": 1.82, "Al171": 2.073}, "bond_angles_degrees": [90.5, 117.7, 126.0], "iao_charge": -0.88, "iao_charge_in_the_clean_stack": -0.89}, {"atom": "Al179", "bonds_angstrom": {"O112": 1.744, "O216": 1.806, "O106": 1.807, "O62": 1.823}, "bond_angles_degrees": [88.6, 98.0, 104.0, 110.4, 112.9, 137.1], "iao_charge": 1.28, "iao_charge_in_the_clean_stack": 1.27}], "new_bonds_angstrom": {"In32–O271": 2.13, "O73–Al151": 1.92, "O123–O209": 1.3, "O134–Al171": 2.07, "Al148–O271": 1.86, "Al162–O223": 2.06, "Al166–O271": 1.73, "Al175–O209": 1.91}, "broken_bonds_angstrom": {"In32–O209": 4.17, "O123–Al142": 2.74, "O123–Al175": 2.74, "O134–Al179": 2.43, "Al148–O209": 3.68, "Al151–O233": 2.8, "Al166–O209": 2.64, "Al176–O223": 2.64}, "largest_move_of_a_host_atom_angstrom": {"within 5 Å": 2.84, "beyond": 0.61}, "hirshfeld_spins": {"O123": 0.53, "O209": 0.37}, "hyperfine_couplings_MHz": [{"atom": "O123", "isotope": "O-17", "isotropic": -55.4, "principal_values": [-258.2, 44.3, 47.7]}, {"atom": "O209", "isotope": "O-17", "isotropic": -37.5, "principal_values": [-178.4, 31.1, 34.8]}, {"atom": "O207", "isotope": "O-17", "isotropic": -4.8, "principal_values": [-10.6, -1.9]}, {"atom": "O269", "isotope": "O-17", "isotropic": -3.0, "principal_values": [-7.9, -0.6, -0.5]}], "localised_orbitals": [{"eV": 2.26, "spin": "down", "filling": 0.0, "share_on_the_near_atoms": 0.89, "largest_shares": {"O123": 0.5, "O209": 0.35}}], "included_correction_for_periodic_images_eV": 0.07, "near_atoms_angstrom": {"O271": [0.0, 0.06, 0.01], "Al166": [1.32, -0.04, -1.1], "Al148": [-1.81, 0.38, 0.23], "In32": [0.63, -0.56, 1.96], "O80": [-1.5, -0.34, 1.95], "O197": [-2.04, 0.93, -1.53], "O139": [0.66, 0.25, -2.7], "O123": [-1.83, -1.62], "O209": [-0.1, -2.14, -1.84], "O208": [2.58, 1.15, -0.59], "O135": [2.61, -0.89, 1.14], "O109": [0.48, 1.63, 2.58], "Al142": [-1.08, 0.51, -3.02], "O73": [2.4, -1.28, -1.84], "O94": [-2.46, 2.01, 1.05], "O120": [-0.46, 3.51, 0.14], "Zn49": [-1.46, 1.69, 2.8], "O257": [1.06, -2.81, 2.23], "O256": [1.16, -0.76, 3.97], "O207": [-2.26, -0.71, -3.7], "O111": [-0.65, 2.02, -3.87], "Al175": [0.33, -2.61], "Al162": [-2.68, -2.42, -2.96], "O125": [0.79, -1.28, -4.65], "O255": [1.71, -3.55, -3.16], "O223": [-3.38, -3.98], "Al171": [-4.01, -4.36, -8.2], "Al182": [-4.76, -1.97, -9.4], "O62": [4.56, -2.34, -10.0], "O134": [-4.16, -3.54, -10.1], "Al149": [-2.77, -3.73, -11.19], "O216": [2.87, -4.18, -11.13], "Al179": [4.64, -3.79, -11.1], "O106": [4.97, 5.44, -10.94], "O112": [5.2, -3.4, -12.7]}}, "change of HSE06's formation energy in a cell of twice the area, eV": 0.02}, {"charge": "0", "formation_energy_eV": {"HSE06": 1.16, "HISS": 1.08, "r²SCAN": 1.06}, "in_HSE06": {"net_spin_moment_mu_B": 0, "atoms": [{"atom": "O271", "bonds_angstrom": {"Al166": 1.736, "Al148": 1.864, "In32": 2.129}, "bond_angles_degrees": [103.2, 110.3, 146.5]}, {"atom": "In32", "bonds_angstrom": {"O256": 2.096, "O271": 2.129, "O80": 2.149, "O135": 2.151, "O257": 2.301, "O109": 2.306}, "iao_charge_in_the_clean_stack": 1.23}, {"atom": "O209", "bonds_angstrom": {"O123": 1.428, "Al175": 1.784}, "bond_angles_degrees": [97.8], "iao_charge": -0.47, "iao_charge_in_the_clean_stack": -0.88}, {"atom": "O123", "bonds_angstrom": {"O209": 1.428, "Al162": 1.861, "Al142": 1.97}, "bond_angles_degrees": [105.1, 122.2, 123.5], "iao_charge": -0.45, "iao_charge_in_the_clean_stack": -0.89}, {"atom": "Al175", "bonds_angstrom": {"O125": 1.735, "O223": 1.75, "O255": 1.76, "O209": 1.784}, "bond_angles_degrees": [89.8, 108.4, 112.9, 112.9, 114.3, 116.0], "iao_charge": 1.34, "iao_charge_in_the_clean_stack": 1.34}, {"atom": "Al148", "bonds_angstrom": {"O197": 1.828, "O214": 1.862, "O271": 1.864, "O80": 1.885, "O94": 1.948}, "iao_charge": 1.27, "iao_charge_in_the_clean_stack": 1.27}, {"atom": "Al151", "bonds_angstrom": {"O236": 1.791, "O217": 1.804, "O139": 1.877, "O73": 1.928, "O125": 1.944}, "iao_charge": 1.32, "iao_charge_in_the_clean_stack": 1.32}, {"atom": "O233", "bonds_angstrom": {"Al147": 1.775, "Al141": 1.833, "Al150": 1.859}, "bond_angles_degrees": [100.3, 111.1, 132.5], "iao_charge": -0.89}], "new_bonds_angstrom": {"In32–O271": 2.13, "O73–Al151": 1.93, "O123–O209": 1.43, "Al148–O271": 1.86, "Al166–O271": 1.74, "Al175–O209": 1.78}, "broken_bonds_angstrom": {"In32–O209": 4.41, "O123–Al175": 2.43, "Al148–O209": 3.99, "Al151–O233": 2.77, "Al166–O209": 2.78}, "largest_move_of_a_host_atom_angstrom": {"within 5 Å": 3.12, "beyond": 0.3}, "included_correction_for_periodic_images_eV": -0.01, "near_atoms_angstrom": {"O271": [0.0, 0.0, 0.0], "Al166": [1.33, -0.07, -1.12], "Al148": [-1.8, 0.4, 0.25], "In32": [0.65, -0.55, 1.95], "O80": [-1.48, -0.3, 1.97], "O197": [-2.06, -1.49], "O139": [0.74, 0.32, -2.71], "O208": [1.15, -0.55], "O123": [-1.55, -2.23], "O135": [2.63, -0.89, 1.19], "O209": [0.0, -2.34, -2.03], "O109": [0.5, 1.66, 2.57], "Al142": [-1.1, 0.28, -2.95], "O73": [2.45, -1.28, -1.82], "O94": [-2.45, 1.06], "O120": [-0.43, 3.54, 0.15], "Zn49": [-1.44, 2.79], "O214": [-3.55, -0.22, 0.4], "O257": [1.08, -2.8, 2.24], "O256": [-0.74, 3.97], "Al151": [2.18, -0.53, -3.58], "Al162": [-2.79, -2.25, -2.86], "Al175": [0.35, -2.69, -3.74], "Al141": [1.03, 2.52, -3.95], "O236": [3.36, 0.81, -3.42], "O125": [0.74, -1.26, -4.65], "O255": [1.78, -3.6, -3.25], "O217": [3.26, -1.66, -4.47], "O223": [-0.97, -3.63, -4.4], "O233": [1.76, 1.57, -5.34], "Al150": [3.56, 1.98, -5.11], "Al147": [1.34, 1.44, -7.06]}}, "higher_forms_without_the_electronic_search": {"r²SCAN": [{"eV_higher": 0.21, "net_spin_moment_mu_B": 0, "new_bonds_angstrom": {"In32–O271": 2.1, "O73–Al151": 1.94, "O123–Al148": 2.12, "O123–O209": 1.48, "O134–Al171": 2.17, "Al148–O271": 1.81, "Al166–O271": 1.71, "Al175–O209": 1.82}, "broken_bonds_angstrom": {"In32–O209": 4.4, "Zn49–O88": 2.59, "O94–Al148": 3.27, "O123–Al175": 2.76, "O124–Al155": 2.58, "Al148–O209": 3.16, "Al151–O233": 2.69, "Al166–O209": 2.79}}, {"eV_higher": 0.29, "net_spin_moment_mu_B": 0, "new_bonds_angstrom": {"In32–O271": 2.16, "O73–Al151": 1.96, "O73–O209": 1.52, "Al148–O271": 1.84, "Al160–O209": 1.96}, "broken_bonds_angstrom": {"In32–O209": 3.43, "O73–Al166": 2.29, "Al148–O209": 4.49}}, {"eV_higher": 0.52, "net_spin_moment_mu_B": 0, "new_bonds_angstrom": {"In32–O271": 2.19, "Zn55–O271": 2.08, "O109–O271": 1.51, "Al170–O222": 2.19}, "broken_bonds_angstrom": {"In32–O109": 2.96, "O97–Al187": 2.61, "Al165–O222": 2.82}}, {"net_spin_moment_mu_B": 0, "new_bonds_angstrom": {"In26–O209": 2.12, "In32–O271": 2.18, "O73–Al151": 1.98, "O80–O209": 1.46, "Al148–O271": 1.87, "Al166–O271": 1.75}, "broken_bonds_angstrom": {"In26–O80": 2.62, "In32–O80": 2.74, "Al148–O209": 2.83, "Al151–O233": 2.75, "Al166–O209": 4.37}}, {"net_spin_moment_mu_B": 0, "new_bonds_angstrom": {"O86–Al185": 1.94, "Al158–O208": 2.04, "Al166–O271": 1.87, "Al181–O271": 1.8, "O208–O271": 1.47}, "broken_bonds_angstrom": {"Al166–O208": 2.94, "Al181–O208": 2.32}}, {"eV_higher": 1.27, "net_spin_moment_mu_B": 0, "new_bonds_angstrom": {"O86–Al185": 2.14, "Al181–O271": 1.88, "O208–O271": 1.52}}]}}, {"charge": "−1", "in_HSE06": {"atoms": [{"atom": "O271", "bonds_angstrom": {"Al148": 1.805, "Al166": 1.825, "In32": 2.379}, "bond_angles_degrees": [90.2, 98.6, 137.3], "iao_charge": -0.79}, {"atom": "O209", "bonds_angstrom": {"Al166": 1.796, "In32": 2.112}, "bond_angles_degrees": [100.2], "iao_charge": -0.59, "iao_charge_in_the_clean_stack": -0.88}, {"atom": "In26", "bonds_angstrom": {"O93": 2.087, "O80": 2.094, "O69": 2.127, "O76": 2.261, "O214": 2.324, "O87": 2.371}, "iao_charge": 1.23}, {"atom": "O198", "bonds_angstrom": {"Zn51": 1.951, "In4": 2.129, "Ga16": 2.198, "In27": 2.206}, "bond_angles_degrees": [91.3, 94.1, 98.4, 100.9, 117.2, 142.6], "iao_charge": -0.95}, {"atom": "O97", "bonds_angstrom": {"Al165": 1.783, "Al170": 1.808, "In9": 2.181}, "bond_angles_degrees": [105.2, 115.1, 132.9], "iao_charge": -0.88, "iao_charge_in_the_clean_stack": -0.86}, {"atom": "Al187", "bonds_angstrom": {"O99": 1.75, "O92": 1.76, "O251": 1.804, "O249": 1.905}, "bond_angles_degrees": [89.4, 95.4, 105.9, 116.9, 117.0, 121.8], "iao_charge": 1.34, "iao_charge_in_the_clean_stack": 1.33}, {"atom": "Al148", "bonds_angstrom": {"O271": 1.805, "O197": 1.822, "O80": 1.864, "O94": 1.894, "O214": 1.939}, "iao_charge": 1.25, "iao_charge_in_the_clean_stack": 1.27}, {"atom": "Al151", "bonds_angstrom": {"O236": 1.795, "O217": 1.81, "O139": 1.847, "O73": 1.86, "O125": 1.959}, "iao_charge": 1.31, "iao_charge_in_the_clean_stack": 1.32}], "new_bonds_angstrom": {"Ga16–O198": 2.2, "In26–O214": 2.32, "In32–O271": 2.38, "O73–Al151": 1.86, "Al148–O271": 1.8, "Al166–O271": 1.82}, "broken_bonds_angstrom": {"In26–O198": 3.41, "O97–Al187": 2.5, "Al148–O209": 3.08, "Al151–O233": 2.84, "Al165–O222": 2.61}, "largest_move_of_a_host_atom_angstrom": {"within 5 Å": 1.55, "beyond": 0.61}, "hirshfeld_spins": {"O209": 0.66, "O271": 0.3}, "hyperfine_couplings_MHz": [{"atom": "O209", "isotope": "O-17", "isotropic": -34.1, "principal_values": [-255.1, 75.2, 77.7]}, {"atom": "O271", "isotope": "O-17", "isotropic": -38.0, "principal_values": [-149.4, 17.2, 18.1]}, {"atom": "Al166", "isotope": "Al-27", "isotropic": -41.9, "principal_values": [-43.7, -42.2, -39.8]}, {"atom": "O80", "isotope": "O-17", "isotropic": 7.4, "principal_values": [6.6, 7.1, 8.5]}], "localised_orbitals": [{"eV": 3.49, "spin": "down", "filling": 0.0, "share_on_the_near_atoms": 0.93, "largest_shares": {"O209": 0.59, "O271": 0.28}}], "included_correction_for_periodic_images_eV": 0.04, "near_atoms_angstrom": {"O271": [0.02, 0.71, -0.02], "O209": [0.56, -1.42, -0.01], "Al166": [1.27, -0.13, -1.04], "Al148": [-1.76, 0.6, 0.25], "In32": [-0.51, 1.89], "O80": [-1.41, -0.19, 1.91], "O197": [-2.12, 0.78, -1.52], "O139": [0.78, 0.3, -2.69], "O208": [2.63, 1.05, -0.54], "O109": [0.55, 1.68, 2.58], "Al142": [-1.07, 0.16, -2.97], "O123": [-0.89, -1.7, -2.59], "O135": [2.88, 1.43], "O73": [2.5, -1.27, -1.86], "O94": [-2.47, 2.16, 1.04], "Zn49": [-1.38, 1.77, 2.78], "O214": [-3.54, -0.13, 0.5], "O120": [-0.47, 3.68, 0.16], "O69": [-1.86, -3.16, 0.83], "In26": [-2.84, -1.71], "Al151": [2.19, -0.54, -3.54], "In27": [-0.13, -4.23, 1.53], "O236": [3.35, 0.83, -3.46], "O125": [0.78, -1.25, -4.71], "Al170": [-2.75, -4.1, -0.39], "O87": [-2.17, -1.55, 4.31], "O99": [-3.99, 3.27], "O76": [-4.31, -0.46], "O249": [4.25, 3.01, -1.77], "O93": [-4.62, -2.78, 1.84], "O217": [3.26, -1.65, -4.48], "O198": [-1.4, -4.54, 3.31], "Ga16": [-0.43, 4.72, 4.22], "O97": [-4.47, -4.49, -0.77], "Zn51": [-2.68, 5.32, 2.38], "In4": [-2.07, -3.58, 5.09], "O92": [4.67, 4.77, 0.25], "Al165": [-4.99, -4.08, -2.43], "Al187": [-5.42, 4.23, -1.16], "In9": [-5.5, -4.48, 1.15], "O251": [5.37, 5.19, -2.68]}}, "higher_forms_without_the_electronic_search": {"HSE06": [{"eV_higher": 0.09, "new_bonds_angstrom": {"Ga16–O198": 2.16, "In26–O214": 2.2, "Zn55–O271": 2.14, "O73–Al151": 1.95, "Al148–O271": 1.88, "Al170–O222": 2.11, "Al173–O271": 1.93}, "broken_bonds_angstrom": {"In26–O198": 3.52, "O97–Al187": 2.65, "Al148–O214": 2.45, "Al151–O233": 2.7, "Al165–O222": 2.9}}], "r²SCAN": [{"eV_higher": 0.51, "new_bonds_angstrom": {"Ga16–O198": 2.18, "In26–O214": 2.29, "O73–Al151": 1.9, "Al148–O271": 1.86, "Al166–O271": 1.91, "Al170–O222": 2.28, "Al173–O271": 1.81}, "broken_bonds_angstrom": {"In26–O198": 3.36, "Al148–O209": 3.06, "Al151–O233": 2.79, "Al165–O222": 2.69, "Al173–O235": 2.93}}, {"eV_higher": 0.56, "new_bonds_angstrom": {"Ga16–O198": 2.14, "In26–O214": 2.18, "In27–O120": 2.24, "Zn51–O120": 2.09, "Zn55–O271": 1.98, "O73–Al151": 1.93, "O111–Al173": 1.9, "Al148–O271": 1.86, "Al170–O222": 1.98, "Al173–O271": 1.8}, "broken_bonds_angstrom": {"In9–O89": 2.68, "In26–O198": 3.61, "O97–Al187": 2.94, "O111–Al142": 2.73, "O120–Al173": 3.16, "Al148–O214": 2.79, "Al151–O233": 2.71, "Al165–O222": 2.99}}]}}, {"charge": "−2", "formation_energy_eV": {"HSE06": 4.08, "HISS": 4.86, "r²SCAN": 2.17}, "in_HSE06": {"net_spin_moment_mu_B": 0, "atoms": [{"atom": "O271", "bonds_angstrom": {"Al155": 1.772, "Al148": 1.799, "Zn49": 2.129}, "bond_angles_degrees": [92.9, 96.4, 126.9], "iao_charge": -1.01}, {"atom": "In26", "bonds_angstrom": {"O93": 2.054, "O80": 2.084, "O198": 2.158, "O69": 2.19, "O87": 2.337}, "iao_charge": 1.2}, {"atom": "O76", "bonds_angstrom": {"Ga20": 1.841, "Zn48": 1.969}, "bond_angles_degrees": [106.4, 118.4, 134.5], "iao_charge": -0.94}, {"atom": "In27", "bonds_angstrom": {"O69": 2.107, "O118": 2.152, "O257": 2.168, "O120": 2.211, "O116": 2.217}, "iao_charge_in_the_clean_stack": 1.23}, {"atom": "O198", "bonds_angstrom": {"Zn51": 1.93, "In4": 2.087, "In26": 2.158}, "bond_angles_degrees": [100.8, 107.0, 112.9], "iao_charge": -0.97}, {"atom": "Zn46", "bonds_angstrom": {"O114": 1.891, "O65": 1.906, "O77": 2.17, "O136": 2.223}, "bond_angles_degrees": [87.6, 89.6, 92.7, 98.5, 135.0, 168.7], "iao_charge": 1.53, "iao_charge_in_the_clean_stack": 1.54}, {"atom": "O92", "bonds_angstrom": {"Al187": 1.735, "Al143": 1.813, "In9": 2.122}, "bond_angles_degrees": [98.2, 118.2, 130.6], "iao_charge_in_the_clean_stack": -0.94}, {"atom": "O89", "bonds_angstrom": {"Al160": 1.764, "Ga5": 1.915, "In9": 2.197}, "bond_angles_degrees": [102.2, 121.9, 132.8]}], "new_bonds_angstrom": {"Ga15–O94": 1.97, "In27–O120": 2.21, "Zn46–O77": 2.17, "Zn49–O271": 2.13, "O73–Al151": 1.95, "O86–Al185": 2.17, "O139–Al141": 2.09, "Al148–O271": 1.8, "Al155–O271": 1.77}, "broken_bonds_angstrom": {"In26–O76": 3.04, "In27–O198": 2.72, "Zn46–O92": 2.94, "O89–Al143": 2.64, "O94–Al148": 3.46, "O97–Al187": 2.6, "O120–Al155": 2.99, "O124–Al155": 2.87, "Al151–O233": 2.69, "Al165–O222": 2.8}, "largest_move_of_a_host_atom_angstrom": {"within 5 Å": 1.61, "beyond": 0.67}, "included_correction_for_periodic_images_eV": 0.17, "near_atoms_angstrom": {"O209": [0.11, -0.12], "Al148": [-1.63, 0.51, 0.12], "Al166": [1.41, 0.04, -1.23], "In32": [0.7, -0.51, 1.88], "O80": [-1.45, -0.3, 1.84], "O197": [-1.94, -1.66], "O271": [-1.47, 2.25, 0.53], "O208": [2.62, 1.2, -0.64], "O139": [0.93, 0.46, -2.87], "O135": [2.69, -0.85, 1.16], "O109": [0.45], "O123": [-0.74, -1.7, -2.61], "Al142": [-1.03, 0.12, -3.09], "O73": [2.45, -1.29, -1.85], "Zn49": [-1.53, 1.87, 2.62], "O69": [-1.55, -3.31, 0.58], "O257": [-2.83, 2.17], "In26": [-2.4, -2.12, 2.2], "Ga5": [3.01, -2.68, 1.82], "Al155": [-2.76, 3.47, 0.51], "O136": [2.58, 3.7, 0.6], "O120": [0.01, 4.55, 0.22], "Al160": [3.89, -2.15, -1.23], "In27": [0.09, -4.48, 1.21], "O118": [1.67, -4.36, -0.25], "O94": [-3.46, 2.78, 1.98], "O114": [4.66, 1.44, 1.14], "O89": [4.04, -3.09, 0.25], "In28": [-4.56, 1.03, 2.04], "O87": [-2.27, -1.38, 4.42], "O198": [-1.67, -3.89, 3.2], "Zn46": [4.02, 2.93, 2.1], "O93": [-4.33, -2.7, 1.81], "O65": [2.79, 3.17, 3.54], "O76": [-4.6, 3.43], "O116": [0.61, 5.11, 2.84], "Ga20": [-3.63, -0.16, 4.97], "Al143": [3.03, 5.47, 0.24], "Zn51": [-2.65, -5.38, 2.48], "In4": [-2.17, -3.46, 5.18], "Zn48": [-5.24, -2.27, 3.47], "O92": [4.77, 4.97, 0.12], "Al187": [-5.36, 4.21], "O77": [-5.4, 3.54], "In9": [-5.36, -4.35, 1.07]}}, "higher_forms_without_the_electronic_search": {"r²SCAN": [{"eV_higher": 0.54, "net_spin_moment_mu_B": 0, "new_bonds_angstrom": {"Ga16–O198": 2.12, "In26–O214": 2.18, "In27–O120": 2.3, "Zn55–O271": 2.01, "O73–Al151": 1.94, "Al148–O271": 1.78, "Al173–O271": 1.85}, "broken_bonds_angstrom": {"In26–O198": 3.57, "O97–Al187": 2.83, "Al148–O214": 2.77, "Al151–O233": 2.69, "Al165–O222": 3.01}}, {"eV_higher": 0.72, "net_spin_moment_mu_B": 0, "new_bonds_angstrom": {"Ga16–O198": 2.13, "In26–O214": 2.18, "In27–O120": 2.34, "Zn55–O271": 2.09, "O73–Al151": 1.98, "Al148–O271": 1.87, "Al173–O271": 2.01, "Al185–O271": 1.86}, "broken_bonds_angstrom": {"In26–O198": 3.55, "O97–Al187": 2.95, "Al148–O214": 2.84, "Al151–O233": 2.68, "Al165–O222": 3.08, "Al185–O249": 2.61}}, {"eV_higher": 1.32, "net_spin_moment_mu_B": 0, "new_bonds_angstrom": {"In9–O252": 2.36, "Ga16–O198": 2.13, "In26–O214": 2.3, "In27–O120": 2.21, "Zn51–O120": 2.19, "O73–Al151": 1.89, "O111–Al173": 1.88, "Al148–O271": 1.86, "Al170–O222": 2.1, "Al173–O197": 2.12, "Al173–O271": 1.75}, "broken_bonds_angstrom": {"In9–O89": 2.78, "In26–O198": 3.48, "O97–Al187": 3.07, "O111–Al142": 2.59, "O120–Al173": 3.49, "Al151–O233": 2.82, "Al159–O249": 2.5, "Al165–O222": 3.0, "Al173–O235": 3.22}}]}}], "to_add_to_HSE06's_formation_energies_eV": {"with O from amorphous Al₂O₃ that is in equilibrium with the element Al": 5.0}, "charges_tried_and_not_held": {"r²SCAN": {"+2": "a hole lay in the stack's own filled states, wholly or in part", "+1": "a hole lay in the stack's own filled states, wholly or in part"}}, "agreement_of_the_functionals": {"formation_energies_of_one_sign": "4 of 5"}, "run_times": ["r²SCAN relaxation in our DFT code, 26 runs (270 to 271 atoms): 64 to 1,529 s each on 16 vCPUs (AMD EPYC, AMD EPYC 9755, Intel Xeon, Intel Xeon 6975P-C).", "search of the defect's forms with the learned potential PET-MAD, 2 runs (271 atoms): 604 to 669 s each on 16 vCPUs (AMD EPYC).", "r²SCAN single point with a search for lower states in our DFT code, 5 runs (270 to 271 atoms): 129 to 315 s each on 16 vCPUs (AMD EPYC, Intel Xeon).", "r²SCAN rough single points on the proposed forms in our DFT code, 7 runs (271 atoms): 117 to 459 s each on 16 vCPUs (AMD EPYC, Intel Xeon).", "relaxations with a learned potential, and not DFT, 6 runs (271 atoms): 11 to 23 s each on one shared H100.", "HSE06 relaxation in our DFT code, 2 runs (270 to 540 atoms): 25 to 32 s each on one H200.", "HSE06 single point with a search for lower states in our DFT code, 7 runs (270 to 271 atoms): 598 to 2,390 s each on 32 vCPUs (AMD EPYC, Intel Xeon).", "HSE06 relaxation in our DFT code, 3 runs (271 atoms): 371 to 1,791 s each on 16 vCPUs (AMD EPYC, Intel Xeon).", "HSE06 relaxation in our DFT code, 3 runs (271 atoms): 451 to 2,211 s each on 32 vCPUs (AMD EPYC).", "HISS single point with a search for lower states in our DFT code, 6 runs (270 to 271 atoms): 636 to 1,994 s each on 32 vCPUs (AMD EPYC, Intel Xeon).", "TASK single point with a search for lower states in our DFT code, 6 runs (270 to 271 atoms): 136 to 471 s each on 16 vCPUs (AMD EPYC, Intel Xeon, Intel Xeon 6975P-C).", "HSE06 relaxation in our DFT code, 5 runs (541 atoms): 51 to 119 s each on one H100."]}